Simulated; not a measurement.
{"formula": "Sc2RhB6", "space_group": "Pbam", "property": "optical response and colour of a metal", "method": {"name": "r²SCAN", "program": "dft", "known_error": "In our tests on 21 metals, its reflectance near 633 nm missed the measured one by 4 percentage points in the median, but by 19 to 28 in copper, TiN and AuAl₂, and in an earlier test by 38 in VN."}, "notes": ["The spectrum is that of independent particles, without local fields or spin–orbit coupling. The free electrons' damping isn't calculated, but taken as 0.1 eV. The transitions between bands are smeared by 0.1 eV, and their lifetimes, which would smooth peaks and dips, are left out.", "A reflectance is a flat surface's at normal incidence, and the colour is that of its mirror reflection in daylight. They and ε are means over polarisations. The film is free-standing and has that mean ε, and the sunlight is AM1.5G. The sphere is far smaller than the wavelength, and a value for a range is a mean over photon energy.", "The lowest plasmon is taken as the first energy at which ε₁ rises through zero with an ε₂ under 2, or under 5 if that zero is sharp. The strongest peak of energy loss can lie far higher. Over 8 eV ε₁ often grazes zero, so the plasmon can be many eV wide, and another zero could have counted. Its energy hasn't been tested against measurement."], "values": {"unscreened_plasma_energy_of_free_electrons_eV": 2.5, "least_unscreened_plasma_energy_over_polarisations_eV": 2.4, "polarisation_of_plasmon_and_onset": "none, as they are those of the mean ε", "lowest_plasmon_eV": 21.99, "interband_onset_eV": null, "reflectance_percent": {"450 nm": 46, "550 nm": 45, "633 nm": 46, "650 nm": 46}, "permittivity_at_633_nm": {"ε1": 9.1, "ε2": 17}, "interband_ε2": {"0.5 eV": 52, "0.75 eV": 34, "1 eV": 19, "1.25 eV": 13, "1.5 eV": 12, "2 eV": 17, "3 eV": 15, "5 eV": 8.4}, "colour_CIELAB": {"L*": 73, "a*": 1, "b*": 0, "C*": 1}, "sunlight_absorbed_by_an_opaque_piece_percent": 51, "daylight_through_a_10_nm_film_percent": 26, "width_of_hyperbolic_range_eV": 0.0, "absorption_of_a_small_sphere_in_water_um2_per_um3": {"400 to 700 nm": 13, "700 to 1350 nm": 6.8}, "mean_interband_ε2_from_800_to_2500_nm": 23}, "structure": {"cell": {"a": 8.9, "b": 11.182, "c": 3.452}, "sites": [["Sc", "4g", 0.0558, 0.1261, 0], ["Sc", "4g", 0.1814, 0.4144, 0], ["Rh", "4g", 0.1406, 0.6803, 0], ["B", "4h", 0.0201, 0.287, 0.5], ["B", "4h", 0.0541, 0.5637, 0.5], ["B", "4h", 0.1034, 0.972, 0.5], ["B", "4h", 0.1314, 0.8187, 0.5], ["B", "4h", 0.204, 0.2377, 0.5], ["B", "4h", 0.2478, 0.0782, 0.5]], "relaxed_in": "r²SCAN", "starting_structure": "a calculated one from the Materials Project"}, "ground_state": {"method": "r²SCAN", "program": "dft", "energy_above_hull_meV_per_atom": 0, "magnetic_order": "none"}, "notes_on_the_results": {"notes": ["The free electrons' plasma energy is 2.50 eV (2.6 along a, 2.4 along b and 2.5 along c). The mean ε₁ first rises through zero at 1.15 eV, but with an ε₂ of 14 that is too damped to count as a plasmon. The lowest zero that is sharp, or has little loss, is the plasmon at 21.99 eV.", "Up to 8 eV, the mean ε₂ of the transitions between bands has a local peak of 17 at 2.1 eV. It is already over 1 at 0.3 eV, the lowest energy that is looked at, so no onset is given. A clear window, in which it stays under 1 just above the plasmon, is looked for only where the plasmon lies under 5 eV.", "At 633 nm, depending on the polarisation, it reflects 43% along a, 47% along b and 49% along c, a contrast of 6 points.", "Between 0.5 and 5 eV, a small sphere of it in water absorbs with its most prominent peak at 1.32 eV, where its cross-section for each volume is 8.2 μm² per μm³ and ε is 0.88 + 11i for the polarisation that absorbs most. By 5 eV that cross-section has risen further, to 49. The sphere's plasmon needs ε₁ near −3.5 and a small ε₂.", "From 3.92 eV to 6.51 eV, ε₁ is negative for one polarisation and positive for another, and that is the widest of several such stretches. But to count as hyperbolic it has to be larger in size than ε₂ in both, and no such range is 0.05 eV wide. Within that stretch it comes nearest at 4.92 eV, where ε is 2.0 + 8.0i along a, 1.8 + 8.0i along b and −2.0 + 10i along c."]}, "run_times": {"this_property": ["r²SCAN single point with independent-particle optics (36 atoms, 180 k-points, 178 empty bands): 57 min on 16 vCPUs (AMD EPYC)."]}}